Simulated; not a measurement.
{"formula": "YB", "space_group": "Pnma", "property": "electric field gradients and quadrupole couplings", "method": {"name": "r²SCAN", "program": "dft", "known_error": "These runs use the DFT code's usual PAW data, as the ground state did."}, "notes": ["The gradients are for atoms at rest. Vzz is the tensor's principal value of largest size. A coupling is the size of eQVzz/h, for the isotope's tabulated quadrupole moment Q (Stone, IAEA, INDC(NDS)-0833, 2021). A site's number counts its element's sites in the structure's order.", "The gradients are those of the magnetic state, whose order, uneven filling of the orbitals or slight distortion can give a site a gradient or an asymmetry that the structure's symmetry forbids. Where it makes a site's atoms differ, the largest is given. An NQR line leaves out the hyperfine field of that order, which would split it."], "caution": "Some of these results are doubtful; see the notes after them.", "structure": {"cell": {"a": 7.482, "b": 5.824, "c": 6.731}, "sites": [["Y", "4c", 0.0944, 0.25, 0.1944], ["Y", "4c", 0.1972, 0.25, 0.6965], ["B", "8d", 0.0812, 0.6027, 0.4923]], "relaxed_in": "r²SCAN", "starting_structure": "a calculated one from the Alexandria database"}, "values": {"sites": {"Y1": {"Vzz_1e21_V_per_m2": -9.15, "asymmetry": 0.43}, "Y2": {"Vzz_1e21_V_per_m2": 13.3, "asymmetry": 0.84}, "B": {"Vzz_1e21_V_per_m2": -1.03, "asymmetry": 0.61, "Vzz_axis": "towards a neighbouring B", "isotope": "11B", "quadrupole_coupling_size_MHz": 1.01, "highest_NQR_line_MHz": 0.536}}}, "ground_state": {"method": "r²SCAN", "program": "dft", "energy_above_hull_meV_per_atom": 52, "magnetic_order": "antiferromagnetic"}, "notes_on_the_results": {"notes": ["By Löwdin's projections in the DFT code, B's p orbital along the axis of Vzz holds 0.91 electrons, and the two across it 0.89 each on average. These counts move charge from anions to cations, so they compare only between sites with like neighbours, and to about 0.03 electron. In our tests an imbalance of under 0.2 electron followed the gradient poorly.", "At Y1 and Y2, a coarser mesh of k-points may change the gradient by up to a quarter, or by 0.04 × 10²¹ V/m² where it is small.", "Where the asymmetry is near 1, Vzz's sign and axis say little.", "The remaining notes are on the crystal's structure and ground state.", "Another structure of this formula, one from Alexandria in space group Cmcm, lies 34 meV per atom below the crystal.", "Only some starts reach its moments, and DFT often gives such a metal moments that the real one lacks, so this one's may not be real."]}, "run_times": {"this_property": ["r²SCAN single point with electric field gradients (16 atoms, 630 k-points, spin-polarised): 59 s on 16 vCPUs (Intel Xeon).", "r²SCAN single point with electric field gradients on a coarser k-mesh as a check (16 atoms, 300 k-points, spin-polarised): 3.0 min on 4 vCPUs (Intel Xeon).", "r²SCAN single point, 2 runs (16 atoms, 300 k-points, spin-polarised): 89 to 90 s each on 16 vCPUs (AMD EPYC).", "Together these used 75 vCPU-minutes."]}}